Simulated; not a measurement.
{"formula": "W2CrAl", "space_group": "Immm", "property": "Bader charges", "method": {"name": "r²SCAN, with Bader's analysis of the density", "program": "our DFT code", "known_error": "In our tests on over 100 crystals, our DFT code's and VASP's mean charges of an element differed by 0.01 e in the median, and by about 0.3 e at most, in perchlorates, where our DFT code's match a calculation with all the electrons."}, "notes": ["A Bader charge is not an oxidation state: in a salt it's usually smaller, and in an alloy it also counts how the atoms share the space.", "Our own script averages the atoms' charges, and gives any maximum of the density on a bond between two like atoms of a non-metal or metalloid to those atoms.", "Electrons between the atoms, as in an electride, count as an atom's unless the density has a maximum there.", "The values leave out spin–orbit coupling.", "The remaining notes are on the crystal's structure and ground state.", "r²SCAN puts the magnetic metals Cr, Fe and Co too low in energy beside many of their compounds, so one that has been made can seem unstable, most of all where that element is among its competing phases.", "r²SCAN can give a metal moments that are too large, or that the real one lacks, and can choose the wrong order."], "values": {"mean_charges_e": {"W": -0.73, "Cr": 0.17, "Al": 1.29}, "mean_basin_volumes_Å3": {"W": 19.1, "Cr": 12.4, "Al": 8.3}}, "structure": {"cell": {"a": 3.144, "b": 4.322, "c": 8.655}, "sites": [["W", "4i", 0, 0, 0.2412], ["Cr", "2b", 0, 0.5, 0.5], ["Al", "2d", 0.5, 0, 0.5]], "relaxed_in": "r²SCAN", "starting_structure": "a calculated one from the Alexandria database"}, "ground_state": {"method": "r²SCAN", "program": "our DFT code", "energy_above_hull_meV_per_atom": 104, "magnetic_order": "antiferromagnetic"}, "run_times": {"this_property": ["Our DFT code, r²SCAN single point with Bader charges (8 atoms, 704 k-points, spin-polarised): 63 s on 16 vCPUs (Intel Xeon)."]}}